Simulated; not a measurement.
{"film": "amorphous Ga–Zn oxide (Ga:Zn = 1:1)", "defect": "one H in an oxygen vacancy", "method": "Plane-wave PAW DFT in VASP 6.6.1, with the potentials In_d, Ga_d_GW, Zn, O and H, at 450 eV, in a periodic amorphous cell of about 72 metal atoms, made self-consistent at the one k-point (¼, ¼, ¼). Each run begins with a rough one in PBEsol, which in a charged cell gives a BRMIX warning, as it starts from neutral atoms. Every run is a single point at a structure that r²SCAN relaxed in our DFT code, in a cell that a learned potential had quenched. A defect's structure is a minimum from a search about one site. It needn't be the lowest there, nor its charge the stable one. The cell has one defect for about 100 O, and a uniform background cancels any charge. Its O are matched to the perfect film's by the least movement, which also names any vacant site, and a distance from the defect is from the nearest of that site and its H. r²SCAN and LAK are meta-GGAs, and HSE06 is a screened hybrid. A shift is a core electron's binding energy, as XPS sees it, less its element's mean in the perfect cell. An initial-state shift has no hole, and is that of the depth of r²SCAN's 1s level, for the metals too. A shift with the hole comes from the cost in total energy of taking an electron from one atom's O 1s, In 3d, Ga 2p or Zn 2p shell and out of the cell, while the valence electrons relax, without spin, and the atoms and the other core electrons are held. That cost less the 1s level's depth is set against its mean over eight O, or two atoms of that metal, drawn at random from the perfect cell, and the difference is added to the initial-state shift. A defect's cell is aligned with the perfect one on the levels of the half of the atoms that lie furthest from the defect. The atoms described are any hydroxyl's O, the nearest metal to any H on metal and, where electrons are trapped, the nearby metal or pair of metals whose spheres gain most s electrons in r²SCAN. Beside an H, those must also match the metals that hold the electrons in our DFT code. If that leaves no O or no metal, the most changed one is added, which is that within 4 Å whose 1s level the defect moves most, up or down. In, Ga and Zn count as bonded to O within 2.65, 2.35 and 2.5 Å, and to H within 2.45, 2.2 and 2.25, and H to O within 1.3. Sites with no such form, which can be most of them, give no value. Two sites that lead to one form count once, and a quantity is over those that have it in all its methods.", "film's_making": "The film is modelled by 8 cubic, periodic and stoichiometric cells of 162 atoms, with no surface and no hydrogen of their own. A learned potential cooled each from a melt, at 10 K/ps from 1,900 to 700 K, at no pressure. r²SCAN relaxed the cells to zero pressure, though a cube keeps a shear stress of about 1 GPa, and aged them: it put a vacancy (neutral, and +2) or a proton at each O, or a hydride beside each metal atom, relaxed, undid that and relaxed again, and kept any form that was over 0.04 eV lower with no O–O or metal–metal bond. A wider search can still find lower ones. A sputtered or ALD film isn't made so, and its structure may differ.", "known_errors": "An initial-state shift can have the wrong sign beside a defect: in our first 450 or so defects, r²SCAN's hole added 0.4 to 1.0 eV at a hydroxyl, and took 0.3 to 1.0 eV from a metal with trapped electrons, 0.2 ± 0.1 from a hydride's metal and 0.1 ± 0.2 from an O beside a vacancy. Beside a charged defect that was alone, with no free carriers, the shifts would be roughly 0.2 eV higher for each positive charge and lower for each negative one, which can be 100% of them, and that isn't added. The few drawn atoms leave the zero of the shifts with a hole unsure by about 0.04 eV, or 8% of a shift of 0.5 eV. In five defects' cells, a cutoff of 600 eV or four k-points moved r²SCAN's shifts by at most 0.01 eV, or 2% of their mean size. Between gases, such shifts were within about 5% of those of PySCF with all electrons, though each metal had only two or three gases. No larger cell was tried, and no second code has repeated a film.", "lab_check": "Against hydroxyls' measured O 1s shifts in eight crystalline hydroxides and oxyhydroxides, r²SCAN's were 14% (0.16 eV) off on average, mostly too small, which passes our bar of 25%. LAK's and HSE06's were 12% off. In amorphous InGaZnO₄, ZnGa₂O₄ and ZnAl₂O₄, seven separations of O 1s from a metal's line, less the same in that metal's own oxide, were 92% (0.23 eV) off in r²SCAN, which misses that bar, though the sources themselves scatter by 0.1 to 0.3 eV. The shifts of metal–metal bonds in GaSe and InSe had the right sign and were 33% too small, but are too few for a test. No shift at a vacancy or a hydride was checked.", "summary_of": "XPS shifts", "density_g/cm³": 5.17, "cells": 8, "the Ga 2p shift of a metal with a share of the trapped electrons at charge −1 (with two electrons trapped on metals), with the hole, in eV": {"values": 28, "how_many_of_those_are_of_a_form_that": {"is of a sort that in HSE06 is almost never as stable as charge +1, except in Ga-rich films with no In": 28, "lies over another that a wider search found at its site": 6, "leaves a lasting rearrangement of the film": 3}, "mean": {"r²SCAN": -0.53, "LAK": -0.55, "HSE06": -0.56}, "standard_deviation": {"r²SCAN": 0.28, "LAK": 0.29, "HSE06": 0.3}, "least": {"r²SCAN": -1.13, "LAK": -1.18, "HSE06": -1.2}, "most": {"r²SCAN": 0.01, "LAK": 0.06, "HSE06": 0.03}, "mean_by_the_atom's_neighbours,_or_for_a_hydroxyl's_H_by_its_O's": {"2 O and 1 H (6 values)": {"r²SCAN": -0.34, "LAK": -0.36, "HSE06": -0.36}, "3 O (21 values)": {"r²SCAN": -0.58, "LAK": -0.6, "HSE06": -0.62}}}, "the Ga 2p shift of the nearest metal to an H on metal at charge +1, with the hole, in eV": {"values": 14, "mean": {"r²SCAN": 0.24, "LAK": 0.24, "HSE06": 0.25}, "standard_deviation": {"r²SCAN": 0.24, "LAK": 0.24, "HSE06": 0.26}, "least": {"r²SCAN": -0.18, "LAK": -0.18, "HSE06": -0.22}, "most": {"r²SCAN": 0.56, "LAK": 0.56, "HSE06": 0.58}}, "the Ga 2p shift of the nearest metal to an H on metal at charge −1 (with two electrons trapped on metals), with the hole, in eV": {"values": 12, "how_many_of_those_are_of_a_form_that": {"lies over another that a wider search found at its site": 4, "is of a sort that in HSE06 is almost never as stable as charge +1, except in Ga-rich films with no In": 12, "is shallow in r²SCAN, and may ionise in a larger cell": 2, "leaves a lasting rearrangement of the film": 2}, "mean": {"r²SCAN": -0.11, "LAK": -0.11, "HSE06": -0.13}, "standard_deviation": {"r²SCAN": 0.3, "LAK": 0.3, "HSE06": 0.33}, "least": {"r²SCAN": -0.59, "LAK": -0.59, "HSE06": -0.64}, "most": {"r²SCAN": 0.54, "LAK": 0.55, "HSE06": 0.56}}, "the O 1s shift of the most changed O within 4 Å at charge +1, with the hole, in eV": {"values": 24, "how_many_of_those_are_of_a_form_that": {"leaves a lasting rearrangement of the film": 3}, "mean": {"r²SCAN": 0.29, "LAK": 0.3, "HSE06": 0.31}, "standard_deviation": {"r²SCAN": 0.33, "LAK": 0.33, "HSE06": 0.35}, "least": {"r²SCAN": -0.54, "LAK": -0.55, "HSE06": -0.57}, "most": {"r²SCAN": 0.89, "LAK": 0.9, "HSE06": 0.93}, "mean_by_the_atom's_neighbours,_or_for_a_hydroxyl's_H_by_its_O's": {"Ga2Zn (9 values)": {"r²SCAN": 0.28, "LAK": 0.29, "HSE06": 0.3}, "Ga2Zn2 (6 values)": {"r²SCAN": 0.42, "LAK": 0.41, "HSE06": 0.44}, "Ga3 (4 values)": {"r²SCAN": 0.5, "LAK": 0.53, "HSE06": 0.55}, "GaZn2 (4 values)": {"r²SCAN": -0.12, "LAK": -0.12, "HSE06": -0.14}}}, "the O 1s shift of the most changed O within 4 Å at charge −1 (with two electrons trapped on metals), with the hole, in eV": {"values": 27, "how_many_of_those_are_of_a_form_that": {"is of a sort that in HSE06 is almost never as stable as charge +1, except in Ga-rich films with no In": 27, "lies over another that a wider search found at its site": 8, "is shallow in r²SCAN, and may ionise in a larger cell": 3, "leaves a lasting rearrangement of the film": 3, "relaxes to another structure in HSE06": 1}, "mean": {"r²SCAN": -0.36, "LAK": -0.38, "HSE06": -0.38}, "standard_deviation": {"r²SCAN": 0.4, "LAK": 0.41, "HSE06": 0.42}, "least": {"r²SCAN": -1.22, "LAK": -1.24, "HSE06": -1.26}, "most": {"r²SCAN": 0.35, "LAK": 0.35, "HSE06": 0.34}, "mean_by_the_atom's_neighbours,_or_for_a_hydroxyl's_H_by_its_O's": {"Ga2Zn (11 values)": {"r²SCAN": -0.28, "LAK": -0.29, "HSE06": -0.29}, "Ga2Zn2 (3 values)": {"r²SCAN": -0.16, "LAK": -0.19, "HSE06": -0.17}, "Ga3 (3 values)": {"r²SCAN": -0.33, "LAK": -0.34, "HSE06": -0.33}, "GaZn2 (7 values)": {"r²SCAN": -0.52, "LAK": -0.53, "HSE06": -0.55}}}, "the Zn 2p shift of a metal with a share of the trapped electrons at charge −1 (with two electrons trapped on metals), with the hole, in eV": {"values": 23, "how_many_of_those_are_of_a_form_that": {"is of a sort that in HSE06 is almost never as stable as charge +1, except in Ga-rich films with no In": 23, "lies over another that a wider search found at its site": 9, "is shallow in r²SCAN, and may ionise in a larger cell": 6, "leaves a lasting rearrangement of the film": 2, "relaxes to another structure in HSE06": 2}, "mean": {"r²SCAN": -0.09, "LAK": -0.12, "HSE06": -0.16}, "standard_deviation": {"r²SCAN": 0.34, "LAK": 0.35, "HSE06": 0.37}, "least": {"r²SCAN": -0.67, "LAK": -0.72, "HSE06": -0.81}, "most": {"r²SCAN": 0.6, "LAK": 0.59, "HSE06": 0.59}, "mean_by_the_atom's_neighbours,_or_for_a_hydroxyl's_H_by_its_O's": {"2 O (4 values)": {"r²SCAN": 0.31, "LAK": 0.3, "HSE06": 0.26}, "3 O (18 values)": {"r²SCAN": -0.18, "LAK": -0.21, "HSE06": -0.26}}}, "the Zn 2p shift of the nearest metal to an H on metal at charge +1, with the hole, in eV": {"values": 10, "how_many_of_those_are_of_a_form_that": {"leaves a lasting rearrangement of the film": 3}, "mean": {"r²SCAN": 0.32, "LAK": 0.3, "HSE06": 0.32}, "standard_deviation": {"r²SCAN": 0.25, "LAK": 0.26, "HSE06": 0.24}, "least": {"r²SCAN": -0.01, "LAK": -0.05, "HSE06": 0.0}, "most": {"r²SCAN": 0.68, "LAK": 0.65, "HSE06": 0.68}}, "the Zn 2p shift of the nearest metal to an H on metal at charge −1 (with two electrons trapped on metals), with the hole, in eV": {"values": 11, "how_many_of_those_are_of_a_form_that": {"is of a sort that in HSE06 is almost never as stable as charge +1, except in Ga-rich films with no In": 11, "lies over another that a wider search found at its site": 4, "leaves a lasting rearrangement of the film": 1, "is shallow in r²SCAN, and may ionise in a larger cell": 1, "relaxes to another structure in HSE06": 1}, "mean": {"r²SCAN": -0.01, "LAK": -0.04, "HSE06": -0.05}, "standard_deviation": {"r²SCAN": 0.31, "LAK": 0.33, "HSE06": 0.32}, "least": {"r²SCAN": -0.48, "LAK": -0.55, "HSE06": -0.49}, "most": {"r²SCAN": 0.55, "LAK": 0.56, "HSE06": 0.53}}, "the change from the perfect film in the mean initial-state shift of the O within 4 Å of the defect at charge +1, in eV": {"values": 24, "how_many_of_those_are_of_a_form_that": {"leaves a lasting rearrangement of the film": 3}, "mean": {"r²SCAN": 0.11}, "standard_deviation": {"r²SCAN": 0.1}, "least": {"r²SCAN": -0.01}, "most": {"r²SCAN": 0.34}}, "the change from the perfect film in the mean initial-state shift of the O within 4 Å of the defect at charge −1 (with two electrons trapped on metals), in eV": {"values": 27, "how_many_of_those_are_of_a_form_that": {"is of a sort that in HSE06 is almost never as stable as charge +1, except in Ga-rich films with no In": 27, "lies over another that a wider search found at its site": 8, "is shallow in r²SCAN, and may ionise in a larger cell": 3, "leaves a lasting rearrangement of the film": 3, "relaxes to another structure in HSE06": 1}, "mean": {"r²SCAN": -0.11}, "standard_deviation": {"r²SCAN": 0.1}, "least": {"r²SCAN": -0.25}, "most": {"r²SCAN": 0.17}}, "the change from the perfect film in the number of the cell's O with an initial-state shift of over +0.8 eV at charge +1": {"values": 24, "how_many_of_those_are_of_a_form_that": {"leaves a lasting rearrangement of the film": 3}, "mean": {"r²SCAN": 0.46}, "standard_deviation": {"r²SCAN": 0.98}, "least": {"r²SCAN": -1.0}, "most": {"r²SCAN": 2.0}}, "the change from the perfect film in the number of the cell's O with an initial-state shift of over +0.8 eV at charge −1 (with two electrons trapped on metals)": {"values": 27, "how_many_of_those_are_of_a_form_that": {"is of a sort that in HSE06 is almost never as stable as charge +1, except in Ga-rich films with no In": 27, "lies over another that a wider search found at its site": 8, "is shallow in r²SCAN, and may ionise in a larger cell": 3, "leaves a lasting rearrangement of the film": 3, "relaxes to another structure in HSE06": 1}, "mean": {"r²SCAN": -0.74}, "standard_deviation": {"r²SCAN": 0.86}, "least": {"r²SCAN": -3.0}, "most": {"r²SCAN": 1.0}}}